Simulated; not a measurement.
{"formula": "K2ScNpSe4", "space_group": "P2/m", "property": "magnetic ground state among collinear orders", "method": {"name": "r²SCAN+rVV10", "program": "dft", "known_error": "On compounds of Ce, Yb and the actinides in our tests, it told rightly whether a magnet has a net moment or is an antiferromagnet in 29 of 41, and gave moments to 30 of 43 that have no magnetic order."}, "notes": ["The moments are spins alone, and a site's is that within a sphere whose radius is about 0.4 of its atom's shortest bond.", "A partly filled 5f shell has several states in r²SCAN, and a calculation can end in one that is up to 0.1 eV per atom above the lowest, with another gap and another ranking of the magnetic orders.", "The moments on neptunium are the spins alone, without the orbital moment, which opposes the spin and is usually as large or larger. The real moments on neptunium, and their order, may be quite different, or they may vanish.", "r²SCAN puts the filled 5f levels of neptunium too high and the empty ones too low, so the real gap may be much wider than r²SCAN's."], "caution": "Some of these results are doubtful; see the notes after them.", "values": {"magnetic_order": "ferromagnetic", "kind_of_order_is_decided_in_this_method": false, "net_moment_μB_per_formula_unit": 4.0, "magnetisation_T": 0.21, "site_moments_μB": {"Sc": 0.03, "Np": 3.7}}, "structure": {"cell": {"a": 7.177, "b": 4.14, "c": 7.914, "beta": 107.53}, "sites": [["K", "1a", 0, 0, 0], ["K", "1e", 0.5, 0.5, 0], ["Sc", "1f", 0, 0.5, 0.5], ["Np", "1g", 0.5, 0, 0.5], ["Se", "2m", 0.2184, 0, 0.7011], ["Se", "2n", 0.2469, 0.5, 0.2917]], "relaxed_in": "r²SCAN+rVV10", "starting_structure": "a calculated one from the Alexandria database"}, "ground_state": {"method": "r²SCAN+rVV10", "program": "dft", "energy_above_hull_meV_per_atom": 21}, "notes_on_the_results": {"notes": ["By their coarse meshes of k-points, the list's energies can be several meV off.", "The magnetic order is undecided, since the lowest states are too close to rank with confidence. One of them has opposed spins and no net moment, and the values are for another.", "This is the lowest state found from nine collinear starts. The list's distances and energies, per Np, are from rougher runs with fewer k-points, on the structure relaxed from parallel spins. With the two compared states relaxed and with the full k-points, the best other state (spins opposed in none of the pairs at 4.14 Å, none at 7.19 Å and all at 7.89 Å) lies within 0.1 meV per Np of it. The gap depends on the order: in r²SCAN+rVV10 and on the same k-points, another state, with opposed spins and no net moment, has a gap that is 0.09 eV wider. In the rougher runs, an opposed order at −0.7 meV per Np has a gap in r²SCAN+rVV10 that is 0.23 eV wider than parallel spins'. The list leaves out further states, from +4.6 up.", "Its bands and formation energy have no values with spin–orbit coupling, since the further runs for that didn't find the crystal's gap again, even without the coupling.", "The sizes of their spin moments in μB with the coupling, and in brackets without it, are: Np 3.52 (3.69), net 3.87 (4.00) per formula unit."]}}